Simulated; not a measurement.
{"series": "Knocking Si, kicked with any ligands of its own, off Si₀.₅Ge₀.₅(100)-(2×1), with one H on each dimer atom, along the normal, after a modification (2 in the cell, or 1.6 per nm²)", "what_changes": "the modifier, and with it the site", "about": "These values are gathered from the members' own records, and the series may have further members that aren't given here. A pair of members is compared in the methods that have both. The methods disagree on it if two put it in opposite orders, each by more than any stated margin, and it's otherwise too close to tell if one is within that margin. Signs are counted likewise. A percentage is null where the mean size is within the margin. Agreement between methods doesn't show that they're right.", "quantities": [{"quantity": "the least kick that takes it off, in eV", "methods_and_checks": ["Molecular dynamics in r²SCAN in VASP, on few k-points, with each threshold found to within 3%. Where surfaces are compared, each has one site, chosen for its few bonds to the host, and beside a foreign atom if any is. It needn't be the easiest site. A group's atoms all get the same velocity, and the threshold for a recoil of just one of them could be quite different. A sample was searched again in other functionals. Three thresholds in r²SCAN were checked against electron-beam damage. A threshold's largest part is the energy to free an atom, which was checked by 24 elements' cohesive energies, without zero-point or spin–orbit terms. In r²SCAN those are a mean of 0.36 eV (6%) off, and the differences between elements 0.51 eV (25%), of which 94% have the right sign. The three thresholds meet the marks that were set beforehand, and those differences miss theirs, of 20%. Neither check has a surface of this sort, so it's unchecked."], "members": [{"member": "H replaced by Cl: SiCl from atom 68, with 3 bonds to Ge", "r²SCAN": 7.84}, {"member": "H replaced by F: SiF from atom 68, with 3 bonds to Ge", "r²SCAN": 7.27}, {"member": "added HCl: SiH₂ from atom 66, with 2 bonds to Ge and Si", "r²SCAN": 5.53}, {"member": "added HF: SiF₂ from atom 66, with 2 bonds to Ge and Si", "r²SCAN": 4.78}, {"member": "added O: SiH from atom 64, with 3 bonds to Ge and O", "note": "After a weaker kick it comes back while moving fast sideways, and might then bounce off.", "r²SCAN": 11.2}]}, {"quantity": "the frozen removal energy, in eV", "methods_and_checks": ["In VASP, on few k-points. The energy to take the kicked atoms far away with every atom frozen, theirs and the slab's, as single points on the r²SCAN structure. The slab and the free atoms are each neutral, and each the lowest that a few starting spins led to. The other methods start from r²SCAN's electronic states, and only rVV10 has long-range dispersion. Nothing relaxes, so it's more than a desorption energy. It can't be measured."], "members": [{"member": "H replaced by Cl: SiCl from atom 68, with 3 bonds to Ge", "r²SCAN": 5.85, "r²SCAN+rVV10": 6.07, "PBEsol": 5.81, "RPBE": 4.95, "HSE06": 5.92}, {"member": "H replaced by F: SiF from atom 68, with 3 bonds to Ge", "r²SCAN": 5.87, "r²SCAN+rVV10": 6.03, "PBEsol": 5.81, "RPBE": 4.97, "HSE06": 5.92}, {"member": "added HCl: SiH₂ from atom 66, with 2 bonds to Ge and Si", "r²SCAN": 4.91, "r²SCAN+rVV10": 5.11, "PBEsol": 4.87, "RPBE": 4.13, "HSE06": 4.88}, {"member": "added HF: SiF₂ from atom 66, with 2 bonds to Ge and Si", "r²SCAN": 3.48, "r²SCAN+rVV10": 3.71, "PBEsol": 3.31, "RPBE": 2.6, "HSE06": 3.41}, {"member": "added O: SiH from atom 64, with 3 bonds to Ge and O", "r²SCAN": 8.14, "r²SCAN+rVV10": 8.29, "PBEsol": 7.97, "RPBE": 6.93, "HSE06": 8.33}], "agreement": {"margin": 0.1, "all methods": {"on_each_member's_sign": {"agree": 5, "disagree": 0}, "on_each_pair's_order": {"agree": 9, "disagree": 0, "too_close_to_tell": 1}}, "r²SCAN+rVV10 against r²SCAN": {"on_each_member's_sign": {"agree": 5, "disagree": 0}, "on_each_pair's_order": {"agree": 9, "disagree": 0, "too_close_to_tell": 1}, "mean_difference": 0.192, "mean_absolute_difference_as_percent_of_the_mean_size": 3.4, "mean_absolute_difference_in_changes_between_members_as_percent_of_their_mean_size": 2.1}, "PBEsol against r²SCAN": {"on_each_member's_sign": {"agree": 5, "disagree": 0}, "on_each_pair's_order": {"agree": 9, "disagree": 0, "too_close_to_tell": 1}, "mean_difference": -0.096, "mean_absolute_difference_as_percent_of_the_mean_size": 1.7, "mean_absolute_difference_in_changes_between_members_as_percent_of_their_mean_size": 3.8}, "RPBE against r²SCAN": {"on_each_member's_sign": {"agree": 5, "disagree": 0}, "on_each_pair's_order": {"agree": 9, "disagree": 0, "too_close_to_tell": 1}, "mean_difference": -0.934, "mean_absolute_difference_as_percent_of_the_mean_size": 16.5, "mean_absolute_difference_in_changes_between_members_as_percent_of_their_mean_size": 8.6}, "HSE06 against r²SCAN": {"on_each_member's_sign": {"agree": 5, "disagree": 0}, "on_each_pair's_order": {"agree": 9, "disagree": 0, "too_close_to_tell": 1}, "mean_difference": 0.042, "mean_absolute_difference_as_percent_of_the_mean_size": 1.5, "mean_absolute_difference_in_changes_between_members_as_percent_of_their_mean_size": 6.0}}}]}